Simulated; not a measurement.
{"formula": "CsO3", "space_group": "P2_1/c", "property": "lattice thermal conductivity", "of": {"temperature_K": 300}, "method": {"name": "the phonons' Boltzmann equation with three-phonon, four-phonon and isotope scattering but none by spins, and wave-like tunnelling between branches, on forces from r²SCAN", "program": "The DFT code, phono3py 4.13 and FourPhonon 1.3, with our own scripts for the force constants", "known_error": "In our tests near 300 K, some in PBEsol, crystals that were too anharmonic for this method or had imaginary modes came out at 0.3 to 4 times the measured value."}, "notes": ["The forces are those of the antiferromagnetic state that was calculated, at 0 K. Heat that the spins carry is left out, and so is their scattering of phonons. That scattering would lower the lattice's part, above all where the spins are disordered. In our test at 300 K, MnF₂, MnO and MnTe, and NiO and Fe₂O₃ with a U, came out at 0.7 to 1.4 times their measured conductivities, but Cr₂O₃ at 3.4 times.", "An element's sites are numbered in the order in which the structure lists them.", "Wavevectors q are in the reciprocal axes of the conventional cell.", "The remaining notes are on the crystal's structure and ground state.", "r²SCAN can choose the wrong magnetic order, or give one to a crystal that really has none."], "caution": "Some of these results are doubtful; see the notes after them.", "structure": {"cell": {"a": 6.687, "b": 6.301, "c": 9.037, "beta": 120.76}, "sites": [["Cs", "4e", 0.2394, 0.2422, 0.087], ["O", "4e", 0.0884, 0.5711, 0.7892], ["O", "4e", 0.258, 0.7158, 0.8713], ["O", "4e", 0.3198, 0.7458, 0.0372]], "relaxed_in": "r²SCAN", "starting_structure": "a calculated one from the Materials Project"}, "values": {"conductivity_W_per_m_K": null}, "ground_state": {"method": "r²SCAN", "program": "dft", "energy_above_hull_meV_per_atom": 52, "magnetic_order": "antiferromagnetic", "kind_of_order_is_decided_in_this_method": false}, "notes_on_the_results": {"notes": ["The conductivity isn't settled, since at 300 K the calculated widths of its phonons are on average 88.5% of their frequencies, counting none as over 100%, and we trust this perturbation theory only up to 8%. Without four-phonon scattering, whose calculated rates are unsure once they are so high, the mean width would be 13.4%. The fitted force constants give no imaginary phonon.", "The solution itself came to 1.00 W/(m K), as a mean over directions. That and the figures below may be far off, and count as no values. In our tests, crystals that were too anharmonic mostly came out at 0.4 to 0.9 times their measured conductivities, but CuI at 4 times. The force constants were fitted to the forces in 86 randomly displaced supercells, with Born charges found by perturbation theory with PBEsol, on the crystal as relaxed in that.", "By direction, the solution came to 0.53 W/(m K) along a, 0.71 along b and 1.41 along c, and its principal values are 0.53, 0.71 and 1.76. The lowest lies 2° from a.", "The heat capacity is 1.64 MJ/(m³ K). In displacements as large as classical thermal motion's, the cubic forces are 22% of the harmonic ones. The strongest bonds set that figure, which says little of a loosely held atom. Over all the modes, most of which carry little heat, the phonons' widths are on average 88.5% of their frequencies, and would be 13.4% without four-phonon scattering. Four-phonon collisions make 82% of the scattering of those that carry the heat.", "Half of the heat is carried by phonons below 21 cm⁻¹, and nine tenths below 51, in a spectrum that reaches 1079 and whose widest gap runs from 196 to 624. Half is carried by free paths of over 1.1 nm, in modes that hold 0.57% of the heat capacity. Half is carried by phonons that are faster than 1.3 km/s, and half by those that live longer than 0.65 ps. These medians follow whichever modes still carry the heat, so more scattering can raise them. Those figures are of the mean over directions. In the worst one, half of the heat is carried by modes that hold 0.33% of the heat capacity, and the carriers' velocities have a median component that way of 0.91 km/s, and their lifetimes a median of 0.83 ps. In the best, those are 0.34%, 1.0 km/s and 0.57 ps.", "By frequency, in steps of 10 cm⁻¹ from zero, the shares of the heat are 11, 35, 28, 9, 6 and 6%, with 5% above 60. By branch, counted from the lowest at each wavevector, the first 6 carry 25, 36, 20, 3, 1 and 1%, and the other 42 together 13%.", "These are the 8 modes with the largest shares of the heat on this mesh of 405 wavevectors, each with its number of equivalent wavevectors, its frequency, speed and lifetime, and their joint share: branch 2 at q = (1/9, 0, 0), ×2, 10 cm⁻¹, 1.7 km/s, 5.0 ps, 5.0%; branch 2 at q = (0, 1/9, 0), ×2, 9 cm⁻¹, 1.6 km/s, 5.0 ps, 4.0%; branch 3 at q = (1/9, 0, 0), ×2, 18 cm⁻¹, 2.8 km/s, 1.4 ps, 4.0%; branch 3 at q = (1/9, 1/9, 0), ×4, 23 cm⁻¹, 2.5 km/s, 0.86 ps, 3.4%; branch 3 at q = (0, 1/9, 0), ×2, 14 cm⁻¹, 2.4 km/s, 1.5 ps, 2.8%; branch 2 at q = (1/9, 1/9, −1/5), ×4, 15 cm⁻¹, 1.5 km/s, 1.6 ps, 2.6%; branch 2 at q = (1/9, 1/9, 0), ×4, 13 cm⁻¹, 1.5 km/s, 1.9 ps, 2.6%; branch 1 at q = (1/9, 1/9, 0), ×4, 11 cm⁻¹, 1.3 km/s, 2.1 ps, 2.1%. The modes nearest Γ also stand for the longer waves that the mesh misses, so their shares, and those of the lowest frequencies, depend on the mesh. The four-phonon rates are sampled at random, so the lifetime and share of a mode that is scattered mostly that way can be far off.", "It would be 24% higher without four-phonon scattering, the same with one isotope of each element, and the same by relaxation times, which treat every collision as resisting the flow. Tunnelling between modes gives 97% of it, or 0.97 W/(m K), which is left out of the shares of the heat above. In grains of 100 nm, whose walls scatter every phonon, it is 1.00 W/(m K), or 100% as much. That includes 0.97 W/(m K) of tunnelling, which was calculated again with the walls' scattering added to the modes' widths. Of the heat in those grains, tunnelling aside, half is carried below 22 cm⁻¹ and nine tenths below 52, and the lowest three branches carry 81%. With tunnelling, the conductivity within such a grain is 0.53 W/(m K) along a, 0.71 along b and 1.41 along c. Tunnelling isn't calculated again for the mean values without four-phonon scattering and with one isotope of each element, but is held at 0.97 W/(m K).", "By the fitted force constants, the lowest optical mode at Γ is 33 cm⁻¹, with 69% of its kinetic energy on Cs and 31% on O (13% on O1); and the lowest mode of the waves that double the cell, at q = (0, 0, 1/2), is 25 cm⁻¹, moving the atoms mostly along a, with 72% of its kinetic energy on Cs and 28% on O (11% on O3). Under 40 cm⁻¹ the fit can be off by tens of cm⁻¹, and can hide a weak instability. A mode can be low because its atoms are heavy, so these shares needn't show which atom is held most loosely.", "At 300 K its phonons are strongly damped. Heat then also shifts their frequencies, which is left out, and can change the value by a third or more. The widths and the four-phonon share may be too high, and the conductivity too low, since the crystal has stiff bonds, with phonons up to 1079 cm⁻¹, and where such bonds swing, as in a molecular ion, this method can overstate four-phonon scattering.", "A separate calculation of its harmonic spectrum, by frozen waves, found no imaginary mode at its own wavevectors.", "The remaining notes are on the crystal's structure and ground state.", "The magnetic order is undecided, since the lowest states are too close to rank with confidence.", "The gap depends on the order: in r²SCAN and on the same k-points, another state, with a net moment of 0.5 μB per formula unit, has a gap that is 0.08 eV narrower.", "Where a spin is spread over several atoms, as here, the gap in r²SCAN was typically about half of HSE06's in our tests."]}, "run_times": {"this_property": ["Drawing of randomly displaced supercells: 2 s on 4 vCPUs (AMD EPYC).", "r²SCAN single point, 90 runs (spin-polarised): from 10 s (48 atoms, 2×2×2 k-mesh) to 45 s (80 atoms, 12 k-points) on 16 vCPUs (AMD EPYC), summing to 32 min.", "PBEsol single point (16 atoms, 30 k-points, spin-polarised): 18 s on 4 vCPUs (Intel Xeon).", "PBEsol single point (16 atoms, 120 k-points, spin-polarised): 15 s on 16 vCPUs (AMD EPYC).", "PBEsol relaxation (16 atoms, 60 k-points, spin-polarised, 7 steps): 17 s on 16 vCPUs (AMD EPYC).", "PBEsol single point with band energies, 2 runs (16 atoms, 120 k-points, spin-polarised): 19 s (bands at 53 k-points) and 32 s (bands at 204 k-points) on 16 vCPUs (AMD EPYC).", "PBEsol DFPT permittivity and Born charges with their ground state (16 atoms, 72 k-points, further k-points of its own for the field's response, spin-polarised): 66 s on 16 vCPUs (AMD EPYC).", "phono3py and FourPhonon, phonon Boltzmann transport with three-phonon scattering and randomly sampled four-phonon processes, after a fit of force constants to given forces (16 atoms, 405 three-phonon q-points): 5.4 min on 16 vCPUs (AMD EPYC).", "Together these used 11 vCPU-hours."]}}